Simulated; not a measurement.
{"formula": "NbV4Mo", "space_group": "F-43m", "property": "relaxed structure and formation energy", "method": {"name": "r²SCAN", "program": "dft", "known_error": "On alloys and other crystals with few anions or none in our tests, it missed measured formation enthalpies by 0.05 eV per atom and volumes by 1.5% on average. Its competing phases and elements may have used any of our builds. Put on one zero, their energies agreed within 0.13 meV per atom in nine of ten, but about one magnetic run in fifty ended in another state."}, "notes": ["A learned potential took the relaxation's first steps, and DFT finished it. No distortion of lower symmetry was looked for, except any that an order of spins or orbitals brings, so the crystal may be unstable against one.", "The hull is built from a list of measured and predicted phases of these elements, in the same method. Most of those were relaxed by a learned potential and then loosely by DFT, which in a few left the potential's cell as it was.", "In our tests the cohesive energies of 22 transition metals missed by 0.4 eV per atom on average, and a compound carries its elements' errors in proportion.", "The states at the Fermi level are averaged over about 0.1 eV.", "The formation energy is relative to bcc Nb, bcc V and bcc Mo.", "Our list of phases has no other structure of this formula, so none was compared."], "structure": {"cell": {"a": 7.053}, "sites": [["Nb", "4a", 0, 0, 0], ["V", "16e", 0.625, 0.625, 0.625], ["Mo", "4c", 0.25, 0.25, 0.25]], "relaxed_in": "r²SCAN", "before_relaxation": {"source": "a calculated one from the Alexandria database", "space_group": "F-43m", "cell": {"a": 7.086}, "sites": [["Nb", "4a", 0, 0, 0], ["V", "16e", 0.625, 0.625, 0.625], ["Mo", "4c", 0.25, 0.25, 0.25]]}}, "values": {"formation_energy_eV_per_atom": -0.053, "energy_above_hull_meV_per_atom": 31, "cohesive_energy_eV_per_atom": 5.18, "band_gap_eV": 0.0, "states_at_fermi_level_per_eV_per_atom": 0.32, "unenhanced_sommerfeld_coefficient_mJ_per_K2_per_mol_of_atoms": 0.74, "density_g_per_cm3": 7.43, "volume_Å3_per_atom": 14.62, "magnetic_order": "none", "dimensions_of_bonding": 3, "is_polar": false, "nearest_neighbours_Å": {"V–V": 2.49, "Nb–V": 2.92, "V–Mo": 2.92}, "neighbours": {"Nb": "12 V at 2.92 Å and 4 Mo at 3.05 Å", "V": "6 V at 2.49 Å, 3 Nb at 2.92 Å and 3 Mo at 2.92 Å [icosahedron]", "Mo": "12 V at 2.92 Å and 4 Nb at 3.05 Å"}, "lowest_mixture_of_other_formulas": [{"formula": "NbV2", "space_group": "P6_3/mmc", "share_of_atoms": 0.5, "formation_energy_eV_per_atom": -0.063, "structure_is_by_analogy": true}, {"formula": "V3Mo2", "space_group": "R-3m", "share_of_atoms": 0.4, "formation_energy_eV_per_atom": -0.121, "structure_is_by_analogy": true}, {"formula": "V14Mo", "space_group": "P-1", "share_of_atoms": 0.1, "formation_energy_eV_per_atom": -0.04, "structure_is_from": "our own calculations"}], "energy_above_that_mixture_meV_per_atom": 31}, "notes_on_the_results": {"notes": ["No lower state came from starting with parallel or opposed spins."]}, "run_times": {"relaxation_and_ground_state": ["The learned potential PET-OMat, first guess at the structure, which DFT may not use (6 atoms): 15 s on 4 vCPUs (AMD EPYC).", "r²SCAN single point, 12 runs: from 6 s (6 atoms, 7×7×7 k-mesh, light settings) to 1.7 min (12 atoms, 216 k-points, spin-polarised, light settings) on 4 vCPUs (Intel Xeon), summing to 5.5 min.", "r²SCAN relaxation (6 atoms, 432 k-points, 5 steps): 10 s on 4 vCPUs (Intel Xeon).", "r²SCAN single point with band energies (6 atoms, 8×8×8 k-mesh, bands at 96 k-points): 17 s on 4 vCPUs (Intel Xeon).", "Together these used 25 vCPU-minutes."]}}